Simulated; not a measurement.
{"formula": "Sr3Pt7In2", "space_group": "R-3m", "property": "relaxed structure and formation energy", "method": {"name": "r²SCAN", "program": "our DFT code", "known_error": "On alloys and other crystals with few anions or none in our tests, it missed measured formation enthalpies by 0.05 eV per atom and volumes by 1.5% on average. Its competing phases and elements may have used any of our builds. Put on one zero, their energies agreed within 0.13 meV per atom in nine of ten, but about one magnetic run in fifty ended in another state."}, "notes": ["A learned potential took the relaxation's first steps, and DFT finished it. No distortion of lower symmetry was looked for, except any that an order of spins or orbitals brings, so the crystal may be unstable against one.", "The values with spin–orbit coupling rest on a further run, with no atom moved. All the others leave it out. In our tests on six compounds, our DFT code and VASP differed by 0.01 eV per atom on average in the coupling's effect on the formation energy.", "The hull is built from a list of measured and predicted phases of these elements, in the same method. Most of those were relaxed by a learned potential and then loosely by DFT, which in a few left the potential's cell as it was.", "In our tests the cohesive energies of 22 transition metals missed by 0.4 eV per atom on average, and a compound carries its elements' errors in proportion.", "The states at the Fermi level are averaged over about 0.1 eV.", "A label such as Sr1 counts that element's sites, in the structure's order.", "The formation energy is relative to fcc Sr (ferromagnetic in r²SCAN, unlike the real metal; the moments lower that metal by about 8 meV per Sr atom), fcc Pt and tetragonal In.", "Our list of phases has no other structure of this formula, so none was compared."], "values": {"formation_energy_eV_per_atom": -0.828, "energy_above_hull_meV_per_atom": 37, "cohesive_energy_eV_per_atom": 4.99, "band_gap_eV": 0.0, "states_at_fermi_level_per_eV_per_atom": 0.47, "unenhanced_sommerfeld_coefficient_mJ_per_K2_per_mol_of_atoms": 1.11, "density_g_per_cm3": 12.58, "volume_Å3_per_atom": 20.44, "magnetic_order": "none", "formation_energy_with_spin_orbit_eV_per_atom": -0.794, "band_gap_with_spin_orbit_eV": 0.0, "states_at_fermi_level_with_spin_orbit_per_eV_per_atom": 0.47, "dimensions_of_bonding": 3, "is_polar": false, "nearest_neighbours_Å": {"Pt–In": 2.71, "Pt–Pt": 2.74, "Sr–Pt": 3.23, "Sr–In": 3.29}, "neighbours": {"Sr1": "6 In at 3.29 Å, 12 Pt at 3.58 Å and 2 Sr at 3.68 Å", "Sr2": "12 Pt (6 at 3.23, 3 at 3.32 and 3 at 3.36 Å) and 4 Sr (3 at 3.56 and 1 at 3.68 Å)", "Pt1": "6 Pt at 2.74 Å and 6 Sr at 3.36 Å [icosahedron]", "Pt2": "2 In at 2.71 and 2.72 Å, 5 Pt (1 at 2.74 and 4 at 2.85 Å) and 5 Sr (2 at 3.23, 1 at 3.32 and 2 at 3.58 Å) [icosahedron]", "In": "6 Pt (3 at 2.71 and 3 at 2.72 Å), 3 Sr at 3.29 Å and 3 In at 3.29 Å"}, "lowest_mixture_of_other_formulas": [{"formula": "SrPt2", "space_group": "Fd-3m", "share_of_atoms": 0.625, "formation_energy_eV_per_atom": -0.946, "structure_is_from": "the Materials Project"}, {"formula": "SrPt2In2", "space_group": "P2_1/m", "share_of_atoms": 0.208, "formation_energy_eV_per_atom": -0.813, "structure_is_from": "Alexandria"}, {"formula": "PtIn", "space_group": "P6_3/mmc", "share_of_atoms": 0.167, "formation_energy_eV_per_atom": -0.626, "structure_is_from": "OQMD"}], "energy_above_that_mixture_meV_per_atom": 37}, "structure": {"cell": {"a": 5.696, "c": 26.182}, "sites": [["Sr", "3a", 0, 0, 0], ["Sr", "6c", 0, 0, 0.1405], ["Pt", "3b", 0, 0, 0.5], ["Pt", "18h", 0.1668, 0.8332, 0.2506], ["In", "6c", 0, 0, 0.3331]], "relaxed_in": "r²SCAN", "before_relaxation": {"source": "a calculated one from the Alexandria database", "space_group": "R-3m", "cell": {"a": 5.728, "c": 26.496}, "sites": [["Sr", "3a", 0, 0, 0], ["Sr", "6c", 0, 0, 0.1404], ["Pt", "3b", 0, 0, 0.5], ["Pt", "18h", 0.1666, 0.8334, 0.2503], ["In", "6c", 0, 0, 0.3331]]}}, "notes_on_the_results": {"notes": ["The relaxed crystal is itself among the listed phases, one from Alexandria.", "No lower state came from starting with parallel spins."]}, "run_times": {"relaxation_and_ground_state": ["The learned potential PET-MAD, first guess at the structure, which DFT may not use (12 atoms): 9 s on 4 vCPUs (Intel Xeon).", "Our DFT code, r²SCAN single point, 5 runs (12 atoms): from 13 s (49 k-points, spin-polarised) to 26 s (392 k-points) on 4 vCPUs (AMD EPYC), summing to 1.7 min.", "Our DFT code, r²SCAN relaxation (12 atoms, 196 k-points, 4 steps): 9 s on 16 vCPUs (AMD EPYC).", "Our DFT code, r²SCAN single point with band energies (12 atoms, 196 k-points, bands at 98 k-points): 13 s on 16 vCPUs (AMD EPYC).", "Our DFT code, r²SCAN single point with density of states (12 atoms, 108 k-points, 864-point k-mesh for the density of states): 15 s on 16 vCPUs (AMD EPYC).", "Our DFT code, r²SCAN+SOC single point with density of states (12 atoms, 108 k-points, 864-point k-mesh for the density of states): 28 s on 16 vCPUs (AMD EPYC).", "Together these used 25 vCPU-minutes."]}}